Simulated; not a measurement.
{"series": "Core levels of the products of the adsorption of the compounds MH4 on bare Pd(111)", "what_changes": "the central atom M", "about": "These values are gathered from the members' own records, and the series may have further members that aren't given here. A pair of members is compared in the methods that have both. The methods disagree on it if two put it in opposite orders, each by more than any stated margin, and it's otherwise too close to tell if one is within that margin. Signs are counted likewise. A percentage is null where the mean size is within the margin. Agreement between methods doesn't show that they're right.", "quantities": [{"quantity": "shift of the named atom's line from the free molecule's, in eV", "methods_and_checks": ["Plane-wave PAW DFT in VASP 6.6.1, as the difference of total energies with and without a core hole, corrected on a surface for the hole's periodic images. Each functional takes the same structure, which r²SCAN+rVV10 in our DFT code relaxed, mostly from a learned potential's proposal. Each element's binding energies are tied to one measured line, so the functionals' agreement on their size shows little, and it's their changes between members that test them. The runs have a frozen core, and on our test molecules r²SCAN's 2p shifts of Al, Si, P and S were on average 6 to 7% larger than all-electron PySCF's, by up to 0.6 eV, and some metals' were off by as large a share or more. A small shift whose initial- and final-state parts nearly cancel can be off by a larger one. A member with unlike atoms of an element gives the sort that its note names. Unless the quantity names an element, that atom can be of another element from one member to the next, as the one that binds comes first. Outside metals each face has its own zero, its vacuum level, so a change of binding energy between faces includes that of their potentials, and spectra wouldn't show it as it stands. Members can differ in their site and coverage, and their own records have the known errors."], "members": [{"member": "SiH4", "note": "2p3/2 of Si in SiH, bonded to H, and to 3 Pd of the surface; counted from free SiH4's Si bonded to 4 H; its sort is unchecked against measurements", "r²SCAN": -2.37, "RPBE": -2.51, "PBEsol": -2.11}, {"member": "GeH4", "note": "3d5/2 of Ge in GeH, bonded to H, and to 3 Pd of the surface; counted from free GeH4's Ge bonded to 4 H; its sort is unchecked against measurements", "r²SCAN": -2.42, "RPBE": -2.48, "PBEsol": -2.17}], "agreement": {"margin": 0.1, "all methods": {"on_each_member's_sign": {"agree": 2, "disagree": 0}, "on_each_pair's_order": {"agree": 0, "disagree": 0, "too_close_to_tell": 1}}, "RPBE against r²SCAN": {"on_each_member's_sign": {"agree": 2, "disagree": 0}, "on_each_pair's_order": {"agree": 0, "disagree": 0, "too_close_to_tell": 1}, "mean_difference": -0.1, "mean_absolute_difference_as_percent_of_the_mean_size": 4.2, "mean_absolute_difference_in_changes_between_members_as_percent_of_their_mean_size": null}, "PBEsol against r²SCAN": {"on_each_member's_sign": {"agree": 2, "disagree": 0}, "on_each_pair's_order": {"agree": 0, "disagree": 0, "too_close_to_tell": 1}, "mean_difference": 0.255, "mean_absolute_difference_as_percent_of_the_mean_size": 10.6, "mean_absolute_difference_in_changes_between_members_as_percent_of_their_mean_size": null}}}, {"quantity": "shift from the substrate's own line, of a surface atom that the species has changed, in eV", "methods_and_checks": ["Plane-wave PAW DFT in VASP 6.6.1, as the difference of total energies with and without a core hole, corrected on a surface for the hole's periodic images. Each functional takes the same structure, which r²SCAN+rVV10 in our DFT code relaxed, mostly from a learned potential's proposal. Each element's binding energies are tied to one measured line, so the functionals' agreement on their size shows little, and it's their changes between members that test them. The runs have a frozen core, and on our test molecules r²SCAN's 2p shifts of Al, Si, P and S were on average 6 to 7% larger than all-electron PySCF's, by up to 0.6 eV, and some metals' were off by as large a share or more. A small shift whose initial- and final-state parts nearly cancel can be off by a larger one. A member with unlike atoms of an element gives the sort that its note names. Unless the quantity names an element, that atom can be of another element from one member to the next, as the one that binds comes first. Outside metals each face has its own zero, its vacuum level, so a change of binding energy between faces includes that of their potentials, and spectra wouldn't show it as it stands. Members can differ in their site and coverage, and their own records have the known errors."], "members": [{"member": "SiH4", "note": "3d5/2 of surface Pd bonded to 9 Pd, and to Si of the species; its sort is unchecked against measurements", "r²SCAN": 0.85, "RPBE": 0.75, "PBEsol": 0.69}, {"member": "GeH4", "note": "3d5/2 of surface Pd bonded to H and 9 Pd, and to Ge of the species; its sort is unchecked against measurements", "r²SCAN": 0.87, "RPBE": 0.78, "PBEsol": 0.73}], "agreement": {"margin": 0.1, "all methods": {"on_each_member's_sign": {"agree": 2, "disagree": 0}, "on_each_pair's_order": {"agree": 0, "disagree": 0, "too_close_to_tell": 1}}, "RPBE against r²SCAN": {"on_each_member's_sign": {"agree": 2, "disagree": 0}, "on_each_pair's_order": {"agree": 0, "disagree": 0, "too_close_to_tell": 1}, "mean_difference": -0.095, "mean_absolute_difference_as_percent_of_the_mean_size": 11.0, "mean_absolute_difference_in_changes_between_members_as_percent_of_their_mean_size": null}, "PBEsol against r²SCAN": {"on_each_member's_sign": {"agree": 2, "disagree": 0}, "on_each_pair's_order": {"agree": 0, "disagree": 0, "too_close_to_tell": 1}, "mean_difference": -0.15, "mean_absolute_difference_as_percent_of_the_mean_size": 17.4, "mean_absolute_difference_in_changes_between_members_as_percent_of_their_mean_size": null}}}]}